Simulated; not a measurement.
{"formula": "Ta2FePd9", "space_group": "P4/mmm", "property": "relaxed structure and formation energy", "method": {"name": "r²SCAN", "program": "dft", "known_error": "On magnetic metals in our tests, it missed measured formation enthalpies by 0.08 eV per atom and volumes by 2% on average. Its competing phases and elements may have used any of our builds. Put on one zero, their energies agreed within 0.13 meV per atom in nine of ten, but about one magnetic run in fifty ended in another state."}, "notes": ["A learned potential took the relaxation's first steps, and DFT finished it. No distortion of lower symmetry was looked for, except any that an order of spins or orbitals brings, so the crystal may be unstable against one.", "The values with spin–orbit coupling rest on a further run, with no atom moved and the spins started along c. All the others leave it out.", "The hull is built from a list of measured and predicted phases of these elements, in the same method. Most of those were relaxed by a learned potential and then loosely by DFT, which in a few left the potential's cell as it was.", "In our tests the cohesive energies of 22 transition metals missed by 0.4 eV per atom on average, and a compound carries its elements' errors in proportion.", "The states at the Fermi level are averaged over about 0.1 eV.", "A label such as Pd1 counts that element's sites, in the structure's order.", "The formation energy is relative to bcc Ta, ferromagnetic bcc Fe and fcc Pd (ferromagnetic in r²SCAN, unlike the real metal; the moments lower that metal by about 10 meV per Pd atom).", "Our list of phases has no other structure of this formula, so none was compared.", "r²SCAN puts the magnetic metals Cr, Fe and Co too low in energy beside many of their compounds, so one that has been made can seem unstable, most of all where that element is among its competing phases. In our tests, the formation energies of CoSb, Co₂P, Zr₂Co, HfCo₂, FeGe, FeSi and Cr₃Si lay about 0.1 to 0.2 eV per atom above measured ones, but those of Pt's alloys with Cr or Fe (CrPt₃, FePt, FePt₃ and Fe₃Pt) lay about as far below.", "r²SCAN can give a metal moments that are too large, or that the real one lacks, and can choose the wrong order."], "caution": "Some of these results are doubtful; see the notes after them.", "values": {"formation_energy_eV_per_atom": -0.359, "energy_above_hull_meV_per_atom": 32, "cohesive_energy_eV_per_atom": 5.15, "band_gap_eV": 0.0, "states_at_fermi_level_per_eV_per_atom": 0.24, "unenhanced_sommerfeld_coefficient_mJ_per_K2_per_mol_of_atoms": 0.57, "density_g_per_cm3": 12.68, "volume_Å3_per_atom": 15.01, "magnetic_order": "antiferromagnetic", "kind_of_order_is_decided_in_this_method": true, "net_moment_μB_per_formula_unit": 0.0, "formation_energy_with_spin_orbit_eV_per_atom": -0.36, "band_gap_with_spin_orbit_eV": 0.0, "states_at_fermi_level_with_spin_orbit_per_eV_per_atom": 0.25, "dimensions_of_bonding": 3, "is_polar": false, "nearest_neighbours_Å": {"Ta–Pd": 2.68, "Pd–Pd": 2.75, "Fe–Pd": 2.77}, "neighbours": {"Ta": "12 Pd (4 at 2.68, 4 at 2.77 and 4 at 2.84 Å) [cuboctahedron]", "Fe": "12 Pd (4 at 2.77 and 8 at 2.79 Å) [cuboctahedron]", "Pd1": "4 Fe at 2.77 Å and 8 Pd at 2.79 Å [cuboctahedron]", "Pd2": "8 Pd (4 at 2.75 and 4 at 2.77 Å) and 4 Ta at 2.84 Å [cuboctahedron]", "Pd3": "8 Pd (4 at 2.75 and 4 at 2.77 Å) and 4 Ta at 2.77 Å [cuboctahedron]", "Pd4": "2 Ta at 2.68 Å, 8 Pd (6 at 2.77 and 2 at 2.79 Å) and 2 Fe at 2.79 Å [cuboctahedron]"}, "shortest_distances_of_other_pairs_Å": {"Ta–Fe": 3.81, "Ta–Ta": 3.92, "Fe–Fe": 3.92}, "lowest_mixture_of_other_formulas": [{"formula": "TaFePd6", "space_group": "P4/mmm", "share_of_atoms": 0.667, "formation_energy_eV_per_atom": -0.346, "structure_is_from": "Alexandria"}, {"formula": "TaPd3", "space_group": "I4/mmm", "share_of_atoms": 0.333, "formation_energy_eV_per_atom": -0.481, "structure_is_from": "the Materials Project"}], "energy_above_that_mixture_meV_per_atom": 32}, "structure": {"cell": {"a": 3.919, "c": 11.729}, "sites": [["Ta", "2g", 0, 0, 0.3247], ["Fe", "1a", 0, 0, 0], ["Pd", "1c", 0.5, 0.5, 0], ["Pd", "2e", 0, 0.5, 0.5], ["Pd", "2h", 0.5, 0.5, 0.336], ["Pd", "4i", 0, 0.5, 0.169]], "relaxed_in": "r²SCAN", "before_relaxation": {"source": "a calculated one from the Alexandria database", "space_group": "P4/mmm", "cell": {"a": 3.952, "c": 11.818}, "sites": [["Ta", "2g", 0, 0, 0.3245], ["Fe", "1a", 0, 0, 0], ["Pd", "1c", 0.5, 0.5, 0], ["Pd", "2e", 0, 0.5, 0.5], ["Pd", "2h", 0.5, 0.5, 0.3355], ["Pd", "4i", 0, 0.5, 0.1681]]}}, "notes_on_the_results": {"notes": ["In its magnetic order, a distortion strains the crystal by up to 0.4%, which is averaged out in the structure that is given."]}, "run_times": {"relaxation_and_ground_state": ["The learned potential PET-OMat, first guess at the structure, which DFT may not use (12 atoms): 11 s on 4 vCPUs (AMD EPYC).", "r²SCAN single point, 2 runs (12 atoms, spin-polarised): 31 s (50 k-points) and 74 s (256 k-points, light settings) on 4 vCPUs (Intel Xeon).", "r²SCAN single point, 4 runs (spin-polarised): from 36 s (24 atoms, 128 k-points, light settings) to 65 s (12 atoms, 486 k-points) on 16 vCPUs (Intel Xeon), summing to 3.4 min.", "r²SCAN relaxation (12 atoms, 196 k-points, spin-polarised, 8 steps): 2.9 min on 16 vCPUs (Intel Xeon).", "r²SCAN single point (12 atoms, 256 k-points, light settings): 20 s on 4 vCPUs (Intel Xeon).", "r²SCAN single point, 5 runs (24 atoms, spin-polarised): from 33 s (128 k-points, light settings) to 1.8 min (270 k-points) on 16 vCPUs (Intel Xeon), summing to 5.0 min.", "r²SCAN relaxation, 2 runs (24 atoms, spin-polarised, 4 steps): 74 s (120 k-points) and 96 s (270 k-points) on 16 vCPUs (Intel Xeon).", "r²SCAN single point with band energies (24 atoms, 270 k-points, bands at 120 k-points, spin-polarised): 3.3 min on 16 vCPUs (Intel Xeon).", "r²SCAN single point with density of states (24 atoms, 48 k-points, 384-point k-mesh for the density of states, spin-polarised): 77 s on 16 vCPUs (Intel Xeon).", "r²SCAN+SOC single point with density of states (24 atoms, 48 k-points, 384-point k-mesh for the density of states): 5.6 min on 16 vCPUs (Intel Xeon).", "Together these used 6.6 vCPU-hours."]}}